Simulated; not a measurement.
{"film": "Mo2N", "face": "β-Mo₂N(001)", "precursor": "Mo(PF3)6", "co_reactants": ["H2", "NH3"], "about": "A calculated cycle of thermal atomic layer deposition (ALD), in growth on one face of the film itself, so it says nothing of nucleation on another material. Its values are calculated, and use a measurement only where they say so. The precursor and the process may never have been tried, and volatility wasn't calculated. * marks an adsorbed species, (g) a gas and (s) a solid. Formulas show which atoms are joined, and no multiple bonds.", "caveat": "In rev-vdW-DF2's tests of this slab with Cl, CO and an adatom, a finer k-mesh than the energies' moved an energy of adsorption by up to 0.03 eV (1.3%), a wider cell (where the site was the same) by 0.01 eV (0.4%), and more held layers by 0.01 eV (0.6%), where the percentages are of those energies' mean size. In rev-vdW-DF2 3.5% of the bulk crystal's phonon modes are imaginary, down to 125i cm⁻¹, so it may distort, though this slab didn't. By that functional's static energies this ending would take up more N wherever the film is stable, so a lone fragment here binds to a face that would probably be partly covered. Vibrations are taken on a rigid slab, so by the reduced mass the stretch of a bond to one of its N, other than H's, can be a quarter or more too low. The film is taken to be this form of the crystal, though it may grow in another, or be amorphous.", "series": ["Thermal ALD on β-Mo₂N(001) with H2 and then NH3, in which the metal's precursor changes", "Thermal ALD on β-Mo₂N(001) from Mo(PF3)6, in which the co-reactant changes", "Thermal ALD from Mo(PF3)6 and H2 and then NH3, in which the film or its face changes"], "conditions": "Mo(PF3)6 at 10 Pa for 2 s, then H2 at 100 Pa for 10 s, then NH3 at 100 Pa for 10 s, each followed by 5 s in vacuum.", "method": {"slab": "The slab was cut from the crystal at rev-vdW-DF2's lattice (a = 4.244, c = 7.987 Å), and is 10.3 Å thick, with its lowest 67% of atoms held and Mo and N outermost. In rev-vdW-DF2 it had the lowest surface energy of 12 endings with the film's own formula, of 8 low-index faces that aren't polar, each in its smallest cell.", "dft": "Plane-wave PAW DFT in our DFT code. Each adsorbed fragment and each step was calculated alone on a slab about 11 to 14 Å wide. Learned potentials proposed poses and paths, and rev-vdW-DF2 gave the structures and the adsorbates' harmonic vibrations. r²SCAN+rVV10, optB88-vdW and RPBE are single points on those. optB88-vdW is close kin to rev-vdW-DF2, so their agreement shows little. RPBE has no dispersion, and can leave a molecule unbound on those structures, which acts as a false barrier to its landing, so its kinetics means little for bulky precursors.", "network": "The steps were listed by rule: the loss of each ligand, the scissions of small fragments, chosen transfers of H and of ligands, and the ways to volatile products. A step outside that list may be faster. A metal complex or silane that any of our cycles doses is taken only in the pose in which it lands, even where a step makes it on the face. Some have a form that is lower by 0.2 to about 2 eV, so such a step can be far too slow. On a nitride the metal can also take one NH3, or a fragment of it, which may have fewer H as ligands leave. It keeps that while its other ligands leave in one assumed order. The metal and its N then join a nitride as at a kink, bare or with one adsorbed O, or in the further run with one halogen, and nitrides can grow in every run. No N bridges two adsorbed metal atoms, and the slab's own N can be bonded to, but leaves only by way of the solid. An amine or a hydrazine gives the metal N only by breaking on the face. For crowding, species with only N, H and the metal count as a co-reactant's, whichever reactant brought their N.", "rates": "Harmonic transition-state theory, on the adsorbates' own modes less a saddle's lowest, with those under 50 cm⁻¹ raised to that, and ideal gases with their full entropy. There's no tunnelling, and equivalent paths count once. Diffusion and a molecule's landing in its adsorbed state are assumed to have no barrier. An atom joins or leaves a solid, with no barrier, as a bare adatom. On a flat face a lone one usually lies well above the solid, so the last ligand may leave more easily at a real step or island. A metal atom can also do so with one of the face's O, as at a kink, and in a further run with one halogen. Either can give etching, which may or may not be real. Where DFT's layers of a compound film's own elements, or of Al or Zn, gather into islands, atoms also pass straight between those and the solids, which can speed etching as well as growth, though a step's values are a lone adatom's. Other atoms first have to leave theirs.", "simulation": "Our own mean-field rate equations, with 15 sites a nm² and nothing fitted to measurements, ran from the clean face for up to 100 cycles. Residues can go on building up for thousands, so even a growth that isn't marked as still changing may later fall, or stop. By-products never return, one with a metal, Si or B but no C or H leaves no faster than its vapour pressure in that functional allows (where it isn't also a reactant, and the calculated solids and 100 Pa of O2 can make it up; RPBE's is often many powers of ten above the others', and can give false etching), and the face keeps its structure. In a cycle, residues stay on top and block the face, and a solid that their chemical potentials favour is only noted. The precursor was also run by itself, on the steps that all its cycles on this face share, and once more with its metal's carbides, nitrides, oxides and phosphides free to grow and one atomic layer of the film within reach. Any carbon of its own can also become graphite, with no barrier, in a third such run, and in no other. In those three its own O, and its N except on a nitride, are crowded as its other fragments are. No other solid has a surface of its own, so the model can miss the growth of an oxide that ends a real window. The cycles ended sooner only where they repeated exactly, or were very slow to integrate. Any others are marked as still changing if their deposit varied by over 5% plus 0.005 atoms a nm² in the last 30, unless they swing. A swing's mean can depend on the time steps. The metal and each calculated compound of the film's two elements can grow, with no barrier to nucleation or to mixing, though a bare metal atom reaches a compound only through its pure solid, and one atomic layer of the earlier film can react in each cycle, or in the whole of a reactant's run by itself. Many windows rest on that depth. Bare foreign adatoms that are under 1e-20 a site name no solid, unless the face also holds islands of them, or bare carbon chains.", "crowding": "A fragment's binding weakens as in DFT's layers of it, or of one with the same two or more atoms other than H, and steeply beyond the densest, which a small cell can make too sharp for a large ligand. Any other, and NH3, is raised by the layer's spreading pressure times its van der Waals footprint, and if it's volatile by at most its binding. Any attraction in DFT's layers is left out, unless single atoms gather into islands. A gas with a calculated vapour pressure counts as volatile above 1e-4 Pa, a sharp switch that can itself start or stop the growth. Only this cycle's own layers lend their curves, so another cycle on this face may crowd the same fragment differently. A molecule that may lie on top of the layer takes almost no room, so one that evaporates slowly can pile up past a layer. A metal complex's saddle is raised as its reactants are, and any other by the mean of its two sides. There are no hydrogen bonds between unlike species, so NH3 and H2O are hindered too much. In 5678 of our rev-vdW-DF2 calculations of a fragment or a saddle in a layer of another, made after this rule was chosen, the mean rise was 0.52 eV, and 0.80 eV by this rule, whose mean error was 0.50 eV (77% of the rises' mean size). 40% of those layers were of O, CO, Cl or F, and 75% on pure metals. A full layer can jam, since a step's products need their whole size in it, which can give a false lack of growth. Growth can be very sensitive to those sizes: making one residue 7% smaller cut one cycle's a hundredfold, and giving fragments that differ only in H their own sizes, in place of one, moved some onsets by over 200 K, in several functionals alike. The model also assumes that H crowds only H, that bare metal atoms crowd only each other, that a co-reactant's own O, N, halogen, Si, B, Al or Zn species crowd only each other (but for O beside a halide or oxide precursor), and that all the rest crowd each other. In DFT's layers those groups do crowd each other. The assumption stands in for a real layer's defects and for reactions on top of it, so the groups' amounts can add up to more than a real face holds. One further run has a single group."}, "checks_against_measurements": ["This model missed our pass mark against published processes (70% of each outcome right, and temperatures within 50 K, better than guessing their median and 75% in order). So did an earlier version, whose cases guided its changes. It ran at its own doses, on flat faces, and is fitted to no case, but wasn't built blind to any. Growth counted, self-limited or not, at any temperature that the paper tried, unless one foreign solid stayed favoured. The figures are rev-vdW-DF2's. Its new cases are too few for a pass. Of 6 processes that grew the metal, it grew it in 3, but all of those are just old cases with one more dose. In 6 that grew an oxide or a nitride, it grew no metal, but nothing else either. For 7 precursors, its temperatures of decomposition were a mean 219 K from the published ones (42% of the absolute temperature; +162 K with its sign), or 120 K (23%; +40 K) if their carbon can become graphite, against 85 K for guessing their median. Many of the published ones are only upper bounds, and one is disputed. On the old cases, which are no test of the changes, it grew the metal in 19 of the 24 that did (RPBE in 4, and rev-vdW-DF2 in 2 if every adsorbate crowds every other), and wrongly in 3 of the 11 that didn't. It was off by 78 K (16%; +58 K) in 18 lowest reported temperatures of growth, against 47 K for guessing, and by 267 K (50%; +255 K) in 8 of decomposition, or 126 K (24%; +37 K) with graphite, against 86 K. Temperatures outside 50 to 650 °C count as those ends, and without graphite 9 of the 15 precursors didn't decompose below 650 °C. Most of the processes that grew the metal burn the ligands of Ru, Rh or Ir, and none confirms the model's growth from a chloride, or of a silicide or an aluminide.", "The model also missed our pass mark on published processes for Co, Cu, Ni, Pt, W and four nitrides, with no silicide or aluminide among them. They were listed beforehand, but the model was then changed after runs on closely related cycles, and a few weren't calculated. In rev-vdW-DF2 it grew the metal in 13 of 15 that did (7 if every adsorbate crowds every other, and 4 in RPBE), though two of those were only a Cu precursor's own decomposition. The count stayed at 13 until more of nitrogen's steps were added, which made it 14, but that came after these results had been seen, so the gain is no test. It grew the metal in just 2 of 12 more that had been set aside as poorer tests. It grew a conducting nitride in 2 of 10 that did, and only from 450 °C. Of 28 that gave an oxide, another nitride or nothing, it wrongly grew the conductor in 11 (4 with that crowding), and nothing in 14. With O₂ or O₃ as the only co-reactant, all 12 processes of Co, Cu, Ni and W really gave oxides, but it gave the metal in 7. It was off by a mean 122 K (23% of the absolute temperature; +89 K with its sign) in 11 lowest reported temperatures of growth, most of all on the nitrides, against 79 K for guessing their median. In 11 temperatures of decomposition, many only bounds and none on Cu or Ni, it was off by 264 K (51%; +264 K), or 135 K (26%; +84 K) with graphite, against 66 K. Those figures count as 650 °C the 2 that didn't grow below that, and the 7 that didn't decompose (1 with graphite).", "Against the tabulated enthalpies of 26 whole reactions of 12 precursors (halides, carbonyls and RuO₄), for each molecule of precursor, the mean absolute error was 1.57 eV (47% of the mean size) in rev-vdW-DF2, 1.59 (47%) in r²SCAN+rVV10, 1.94 (57%) in optB88-vdW and 1.76 (52%) in RPBE. Every one was too far uphill in every method, so the methods' spread doesn't show this error. VASP repeated three of them in all but RPBE, and was a further 0.05 to 0.36 eV uphill (2% to 13% of the error). In rev-vdW-DF2, 93 differences between them of over 0.3 eV (5.1 on average) were 15% off, and 95% had the right sign. So rev-vdW-DF2 missed our pass mark (0.5 eV and 15%). For 3 that burn two precursors' ligands, the mean absolute error was 5.53 eV (8.9% of the mean size) in rev-vdW-DF2, 4.46 (7.1%) in r²SCAN+rVV10, 5.67 (9.1%) in optB88-vdW and 4.88 (7.8%) in RPBE. So rev-vdW-DF2 missed our pass mark (the same).", "Against 15 barriers of small molecules on Ru, Rh, Ir and NiAl, derived from measurements (three are those of functionals that match molecular beams, one of them RPBE), the mean absolute error was 0.41 eV (46% of the mean size) in rev-vdW-DF2, 0.50 (55%) in r²SCAN+rVV10, 0.35 (39%) in optB88-vdW and 0.16 (18%) in RPBE. On average rev-vdW-DF2 put the 7 from the gas 0.56 eV (77%) too low, the 5 splittings on the surface 0.29 eV (31%) too low and the 3 recombinations 0.28 eV (22%) too high. In rev-vdW-DF2, 29 differences between them of over 0.2 eV (0.87 on average) were 58% off, and 86% had the right sign. So rev-vdW-DF2 missed our pass mark (0.2 eV and 25%, with differences under 50% off and 85% right in sign). RPBE met it. Trends between faces are barely tested. No measured case had a halogen, a precursor or a large ligand, or was on Mo or a silicide.", "Against 9 binding energies of H, O and small molecules on Ru, Rh and Ir, derived from measurements, the mean absolute error was 0.33 eV (29% of the mean size) in rev-vdW-DF2, 0.49 (43%) in r²SCAN+rVV10, 0.33 (29%) in optB88-vdW and 0.29 (25%) in RPBE. In rev-vdW-DF2, all of them were too strong. RPBE's error is mostly that of NH₃ and two alkanes, which it binds too weakly or not at all. In rev-vdW-DF2, 7 differences between them of over 0.2 eV (0.61 on average) were 25% off, and 100% had the right sign. So rev-vdW-DF2 missed our pass mark (0.2 eV and 25%, with differences under 50% off and 85% right in sign). Trends between faces are barely tested. No measured case had a halogen, a precursor or a large ligand, or was on Mo or a compound."], "this_network": {"fragments": 61, "steps": {"with a saddle": 80, "with no saddle on their lowest proposed path": 7, "with an estimated top": 22, "dropped, since a fragment of theirs falls apart by itself": 3}, "layers": 9}, "how_steps_are_given": "Each functional's list is the reaction energy and the barrier (electronic, in eV), and log10 of the rate constant per second at 200, 300 and 400 °C. All are for the bare face, and count from reactants that lie apart, so crowding changes them. A rate is the constant times each reactant's coverage, and a landing's is for one site at its dose's pressure. The bonds and the prefactor are rev-vdW-DF2's, and the prefactor goes with the electronic barrier at 300 °C. The lists of fastest steps rank only scissions, chosen transfers and desorption, and not additions or most other reverse steps, which may be faster.", "cycle": {"simulation": "rev-vdW-DF2's at 400 °C", "outcome": "no growth of Mo2N", "route": "A closed route for one unit of film, which doesn't run at any useful rate. It's pieced together from the commonest steps in any of that simulation's cycles, with a preference for taking up a co-reactant and for ordinary by-products. On balance this route takes up no H2.", "net": {"reaction": "2 Mo(PF3)6(g) + NH3(g) → Mo2N(s) + 23/2 PF3(g) + 1/2 PH3(g) + 3/2 HF(g)", "electronic energy, and free energy at 200, 300 and 400 °C with each gas at 1 bar, in eV": {"rev-vdW-DF2": [6.52, -2.88, -4.62, -6.33], "r²SCAN+rVV10": [9.32, -0.07, -1.82, -3.53], "optB88-vdW": [6.73, -2.67, -4.41, -6.12], "RPBE": [4.56, -4.83, -6.57, -8.28]}, "agreement": "The functionals agree on the sign at 300 °C, where they differ by up to 4.75 eV, or 109% of its mean size."}, "doses": [{"dose": "Mo(PF3)6", "sum": "2 Mo(PF3)6(g) + N* → Mo2N(s) + 23/2 PF3(g) + 3/2 F* + 1/2 P*", "steps": [{"step": "Mo(PF3)6(g) → Mo(PF3)6*", "times": "2", "rev-vdW-DF2": [0.0, 3.5, 3.5, 3.2], "r²SCAN+rVV10": [-0.91, 0.0, 3.5, 3.5, 3.4], "optB88-vdW": [-0.82, 0.0, 3.5, 3.5, 3.4], "RPBE": [0.47, 0.47, -6.6, -5.5, -4.7]}, {"step": "Mo(PF3)6* → Mo(PF3)5* + PF3*", "times": "2", "note": "Its top isn't a converged saddle, but is held where a learned potential's was. In DFT further bonds parted beyond its top.", "rev-vdW-DF2": [-2.42, 0.82, 3.6, 5.1, 6.1], "r²SCAN+rVV10": [-2.92, 0.64, 5.5, 6.6, 7.4], "optB88-vdW": [-2.41, 0.66, 5.3, 6.4, 7.2], "RPBE": [-0.69, 1.93, -8.2, -4.7, -2.3], "log10_prefactor": 12.3}, {"step": "Mo(PF3)5* → Mo(PF3)4* + PF3*", "times": "2", "note": "Its top isn't a converged saddle, but is held where a learned potential's was.", "rev-vdW-DF2": [-1.33, 6.1, 7.2, 8.0], "r²SCAN+rVV10": [-1.3, 0.52, 6.7, 7.7, 8.3], "optB88-vdW": [-1.18, 0.6, 5.9, 7.0, 7.8], "RPBE": [-1.31, 0.88, 2.9, 4.6, 5.7], "log10_prefactor": 12.3}, {"step": "Mo(PF3)4* → Mo(PF3)3* + PF3*", "times": "2", "rev-vdW-DF2": [-0.03, 0.08, 12.6, 12.7, 12.8], "r²SCAN+rVV10": [0.03, 0.11, 12.3, 12.4, 12.5], "optB88-vdW": [-0.02, 0.08, 12.5, 12.6, 12.7], "RPBE": [-0.22, 0.28, 10.5, 10.9, 11.3], "bonds_at_the_saddle": "Mo–P 2.81 Å", "log10_prefactor": 13.4}, {"step": "Mo(PF3)3* + N* → MoN(PF3)3*", "times": "2", "rev-vdW-DF2": [0.32, 0.48, 7.3, 8.2, 8.8], "r²SCAN+rVV10": [0.25, 0.4, 8.1, 8.9, 9.4], "optB88-vdW": [0.31, 0.46, 7.5, 8.3, 8.9], "RPBE": [0.57, 0.57, 6.1, 7.2, 8.1], "bonds_at_the_saddle": "Mo–N 2.78 Å", "log10_prefactor": 12.4}, {"step": "MoN(PF3)3* → MoN(PF3)2* + PF3*", "times": "2", "rev-vdW-DF2": [-0.08, 0.69, 6.6, 7.9, 8.8], "r²SCAN+rVV10": [-0.1, 0.86, 4.8, 6.4, 7.5], "optB88-vdW": [-0.09, 0.67, 6.8, 8.1, 8.9], "RPBE": [0.16, 0.57, 7.9, 9.0, 9.7], "bonds_at_the_saddle": "Mo–P 2.80 Å", "log10_prefactor": 13.9}, {"step": "MoN(PF3)2* → MoN(PF3)* + PF3*", "times": "2", "rev-vdW-DF2": [-0.07, 0.84, 3.7, 5.3, 6.4], "r²SCAN+rVV10": [0.04, 1.0, 2.0, 3.9, 5.2], "optB88-vdW": [0.0, 0.82, 3.9, 5.5, 6.6], "RPBE": [-0.04, 0.83, 3.8, 5.4, 6.5], "bonds_at_the_saddle": "Mo–F 2.69 Å", "log10_prefactor": 12.7}, {"step": "MoN(PF3)* → Mo(PF3)* + N*", "times": "2", "rev-vdW-DF2": [0.07, 0.85, 3.8, 5.3, 6.4], "r²SCAN+rVV10": [0.16, 0.89, 3.4, 5.0, 6.1], "optB88-vdW": [0.1, 0.86, 3.7, 5.3, 6.4], "RPBE": [0.11, 0.99, 2.3, 4.1, 5.4], "bonds_at_the_saddle": "Mo–N 2.69 Å", "log10_prefactor": 12.8}, {"step": "Mo(PF3)* → Mo* + PF3*", "times": "2", "note": "In DFT further bonds parted beyond its top.", "rev-vdW-DF2": [0.26, 0.26, 10.3, 10.6, 10.8], "r²SCAN+rVV10": [0.39, 0.39, 9.0, 9.8, 10.4], "optB88-vdW": [0.27, 0.27, 10.1, 10.4, 10.6], "RPBE": [0.28, 0.36, 8.3, 8.9, 9.4], "bonds_at_the_saddle": "Mo–P 3.66 Å", "log10_prefactor": 12.9}, {"step": "PF3* → PF2* + F*", "times": "1/2", "note": "Its lowest proposed path had no saddle. Any further barrier is the height of a pose on that path over the lowest one. In DFT further bonds parted beyond its top.", "rev-vdW-DF2": [-1.03, 0.0, 13.0, 13.1, 13.1], "r²SCAN+rVV10": [-1.08, 0.0, 13.0, 13.1, 13.1], "optB88-vdW": [-1.06, 0.0, 13.0, 13.1, 13.1], "RPBE": [-0.96, 0.0, 13.0, 13.1, 13.1], "log10_prefactor": 13.1}, {"step": "PF3* → PF3(g)", "times": "23/2", "rev-vdW-DF2": [1.49, 1.49, 1.4, 4.0, 5.8], "r²SCAN+rVV10": [1.83, 1.83, -2.2, 1.0, 3.2], "optB88-vdW": [1.49, 1.49, 1.4, 4.0, 5.8], "RPBE": [0.78, 0.78, 9.0, 10.3, 11.1], "log10_prefactor": 17.1}, {"step": "PF2* → PF* + F*", "times": "1/2", "note": "Its lowest proposed path had no saddle. Any further barrier is the height of a pose on that path over the lowest one.", "rev-vdW-DF2": [-1.73, 0.0, 13.0, 13.1, 13.1], "r²SCAN+rVV10": [-1.79, 0.0, 13.0, 13.1, 13.1], "optB88-vdW": [-1.71, 0.0, 13.0, 13.1, 13.1], "RPBE": [-1.77, 0.0, 13.0, 13.1, 13.1], "log10_prefactor": 13.1}, {"step": "PF* → F* + P*", "times": "1/2", "rev-vdW-DF2": [-1.17, 0.41, 8.1, 8.9, 9.4], "r²SCAN+rVV10": [-1.37, 0.4, 8.3, 9.0, 9.5], "optB88-vdW": [-1.24, 0.4, 8.3, 9.0, 9.5], "RPBE": [-1.14, 0.45, 7.8, 8.6, 9.2], "bonds_at_the_saddle": "F–P 1.75 Å", "log10_prefactor": 12.5}, {"step": "Mo* → Mo(s)", "times": "2", "reaction_energy_eV": {"rev-vdW-DF2": -2.04, "r²SCAN+rVV10": -2.27, "optB88-vdW": -1.96, "RPBE": -2.14}}, {"step": "2 Mo(s) + N* → Mo2N(s)", "reaction_energy_eV": {"rev-vdW-DF2": 0.17, "r²SCAN+rVV10": 0.2, "optB88-vdW": 0.15, "RPBE": 0.36}}]}, {"dose": "H2", "sum": "3/2 H2(g) + 3/2 F* + 1/2 P* → 1/2 PH3(g) + 3/2 HF(g)", "steps": [{"step": "H2(g) → H2*", "times": "3/2", "rev-vdW-DF2": [0.0, 5.8, 5.7, 5.7], "r²SCAN+rVV10": [-0.69, 0.0, 5.8, 5.7, 5.7], "optB88-vdW": [-0.55, 0.0, 5.8, 5.7, 5.7], "RPBE": [-0.33, 0.0, 5.8, 5.7, 5.7]}, {"step": "H2* → 2 H*", "times": "3/2", "rev-vdW-DF2": [-0.37, 0.18, 12.2, 12.4, 12.6], "r²SCAN+rVV10": [-0.29, 0.15, 12.5, 12.7, 12.8], "optB88-vdW": [-0.26, 0.19, 12.2, 12.4, 12.6], "RPBE": [-0.26, 0.17, 12.4, 12.6, 12.7], "bonds_at_the_saddle": "H–H 1.35 Å", "log10_prefactor": 14.0}, {"step": "F* + H* → HF*", "times": "3/2", "rev-vdW-DF2": [1.42, 1.48, -2.5, 0.4, 2.3], "r²SCAN+rVV10": [1.52, 1.58, -3.5, -0.4, 1.6], "optB88-vdW": [1.44, 1.52, -2.7, 0.2, 2.1], "RPBE": [1.35, 1.49, -2.3, 0.4, 2.3], "bonds_at_the_saddle": "F–H 1.16 Å", "log10_prefactor": 13.5}, {"step": "HF* → HF(g)", "times": "3/2", "rev-vdW-DF2": [0.49, 0.49, 9.5, 10.4, 11.0], "r²SCAN+rVV10": [0.6, 0.6, 8.4, 9.5, 10.2], "optB88-vdW": [0.5, 0.5, 9.5, 10.4, 10.9], "RPBE": [0.15, 0.15, 13.0, 13.1, 13.1], "log10_prefactor": 14.7}, {"step": "H* + P* → PH*", "times": "1/2", "rev-vdW-DF2": [0.55, 0.85, 3.5, 5.2, 6.4], "r²SCAN+rVV10": [0.56, 0.84, 3.6, 5.3, 6.4], "optB88-vdW": [0.49, 0.8, 4.1, 5.7, 6.8], "RPBE": [0.46, 0.77, 4.4, 5.9, 7.0], "bonds_at_the_saddle": "P–H 1.47 Å", "log10_prefactor": 12.7}, {"step": "PH* + H* → PH2*", "times": "1/2", "rev-vdW-DF2": [1.21, 1.24, -1.0, 1.4, 3.1], "r²SCAN+rVV10": [1.17, 1.2, -0.6, 1.8, 3.4], "optB88-vdW": [1.06, 1.12, 0.2, 2.4, 4.0], "RPBE": [1.0, 1.1, 0.5, 2.6, 4.2], "bonds_at_the_saddle": "P–H 1.45 Å", "log10_prefactor": 12.3}, {"step": "PH2* + H* → PH3*", "times": "1/2", "rev-vdW-DF2": [0.91, 1.02, 0.9, 2.9, 4.4], "r²SCAN+rVV10": [0.98, 1.08, 0.3, 2.5, 4.0], "optB88-vdW": [0.83, 0.95, 1.6, 3.6, 4.9], "RPBE": [0.74, 0.91, 2.0, 3.9, 5.2], "bonds_at_the_saddle": "P–H 1.45 Å", "log10_prefactor": 11.9}, {"step": "PH3* → PH3(g)", "times": "1/2", "rev-vdW-DF2": [1.27, 1.27, 2.7, 4.8, 6.3], "r²SCAN+rVV10": [1.37, 1.37, 1.6, 3.9, 5.6], "optB88-vdW": [1.26, 1.26, 2.8, 4.9, 6.4], "RPBE": [0.69, 0.69, 8.8, 9.9, 10.6], "log10_prefactor": 16.0}]}, {"dose": "NH3", "sum": "NH3(g) → 3/2 H2(g) + N*", "steps": [{"step": "NH3(g) → NH3*", "rev-vdW-DF2": [-1.28, 0.0, 5.3, 5.2, 5.2], "r²SCAN+rVV10": [-1.35, 0.0, 5.3, 5.2, 5.2], "optB88-vdW": [-1.3, 0.0, 5.3, 5.2, 5.2], "RPBE": [-0.73, 0.0, 5.3, 5.2, 5.2]}, {"step": "NH3* → NH2* + H*", "rev-vdW-DF2": [-0.25, 1.12, 2.8, 4.5, 5.7], "r²SCAN+rVV10": [-0.26, 1.17, 2.3, 4.1, 5.3], "optB88-vdW": [-0.2, 1.15, 2.4, 4.2, 5.4], "RPBE": [-0.05, 1.24, 1.5, 3.4, 4.8], "bonds_at_the_saddle": "N–H 1.48 Å", "log10_prefactor": 14.3}, {"step": "NH2* → NH* + H*", "rev-vdW-DF2": [-0.28, 1.1, 2.9, 4.7, 6.0], "r²SCAN+rVV10": [-0.14, 1.23, 1.5, 3.5, 5.0], "optB88-vdW": [-0.21, 1.15, 2.4, 4.3, 5.6], "RPBE": [-0.09, 1.25, 1.4, 3.4, 4.9], "bonds_at_the_saddle": "N–H 1.34 Å", "log10_prefactor": 14.4}, {"step": "NH* → H* + N*", "rev-vdW-DF2": [-0.07, 1.09, 2.9, 4.7, 6.0], "r²SCAN+rVV10": [-0.04, 1.09, 2.9, 4.7, 5.9], "optB88-vdW": [-0.01, 1.12, 2.5, 4.4, 5.7], "RPBE": [0.01, 1.11, 2.6, 4.5, 5.8], "bonds_at_the_saddle": "N–H 1.45 Å", "log10_prefactor": 14.3}, {"step": "2 H* → H2*", "times": "3/2", "rev-vdW-DF2": [0.37, 0.56, 6.6, 7.8, 8.6], "r²SCAN+rVV10": [0.29, 0.45, 7.8, 8.8, 9.4], "optB88-vdW": [0.26, 0.44, 7.8, 8.8, 9.4], "RPBE": [0.26, 0.42, 8.0, 8.9, 9.6], "bonds_at_the_saddle": "H–H 1.35 Å", "log10_prefactor": 12.7}, {"step": "H2* → H2(g)", "times": "3/2", "rev-vdW-DF2": [9.6, 10.5, 11.2], "r²SCAN+rVV10": [0.69, 0.69, 8.4, 9.5, 10.3], "optB88-vdW": [0.55, 0.55, 9.9, 10.7, 11.3], "RPBE": [0.33, 0.33, 12.3, 12.7, 13.0], "log10_prefactor": 15.6}]}]}, "competing_reactions": {"fastest_steps_of_each_reactant_and_ligand": {"Mo(PF3)6*": [{"step": "Mo(PF3)6* → Mo(PF3)6(g)", "rev-vdW-DF2": [12.0, 12.8, 13.1], "r²SCAN+rVV10": [0.91, 0.91, 8.5, 10.0, 11.0], "optB88-vdW": [0.82, 0.82, 9.4, 10.7, 11.6], "RPBE": [-0.47, 0.0, 13.0, 13.1, 13.1], "log10_prefactor": 17.9}, {"step": "Mo(PF3)6* → Mo(PF3)5* + PF3*", "values": "as above"}], "H2*": [{"step": "H2* → 2 H*", "values": "as above"}, {"step": "H2* → H2(g)", "values": "as above"}], "NH3*": [{"step": "NH3* + NH* → 2 NH2*", "rev-vdW-DF2": [0.03, 0.74, 5.2, 6.3, 7.1], "r²SCAN+rVV10": [-0.11, 0.61, 6.5, 7.4, 8.0], "optB88-vdW": [0.01, 0.73, 5.3, 6.4, 7.2], "RPBE": [0.04, 0.69, 5.6, 6.7, 7.4], "bonds_at_the_saddle": "N–H 1.39 Å, N–H 1.22 Å", "log10_prefactor": 12.8}, {"step": "NH3* + N* → NH2* + NH*", "rev-vdW-DF2": [-0.19, 0.85, 4.3, 5.6, 6.5], "r²SCAN+rVV10": [-0.21, 0.8, 4.8, 6.0, 6.9], "optB88-vdW": [-0.2, 0.87, 4.0, 5.3, 6.3], "RPBE": [-0.06, 0.88, 3.9, 5.3, 6.2], "bonds_at_the_saddle": "N–H 1.20 Å, N–H 1.45 Å", "log10_prefactor": 13.0}, {"step": "NH3* → NH3(g)", "rev-vdW-DF2": [1.28, 1.28, 2.6, 4.8, 6.3], "r²SCAN+rVV10": [1.35, 1.35, 1.9, 4.2, 5.7], "optB88-vdW": [1.3, 1.3, 2.5, 4.7, 6.2], "RPBE": [0.73, 0.73, 8.5, 9.7, 10.4], "log10_prefactor": 16.1}, {"step": "NH3* → NH2* + H*", "values": "as above"}], "PF3*": [{"step": "PF3* → PF2* + F*", "values": "as above"}, {"step": "PF3* → PF3(g)", "values": "as above"}]}, "the_precursor_alone": {"about": "One dose and purge of the precursor on the clean face at 400 °C, in rev-vdW-DF2's simulation.", "gases_given_off_less_taken_up_per_nm2": {}, "left_on_each_nm2": {"N*": 5.0, "F*": 0.065}}, "by_thermodynamics": {"about": "Each reactant's most favourable overall reaction by itself or with the film, whatever its rate, among the calculated solids and this network's gases, by rev-vdW-DF2's free energy at 300 °C.", "Mo(PF3)6": {"reaction": "Mo(PF3)6(g) → 5/18 Mo3P(s) + 1/6 MoF5(s) + 103/18 PF3(g)", "electronic energy, and free energy at 200, 300 and 400 °C with each gas at 1 bar, in eV": {"rev-vdW-DF2": [2.72, -1.5, -2.29, -3.07], "r²SCAN+rVV10": [3.95, -0.27, -1.06, -1.84], "optB88-vdW": [2.8, -1.42, -2.21, -2.99], "RPBE": [1.64, -2.57, -3.37, -4.15]}, "agreement": "The functionals agree on the sign at 300 °C, where they differ by up to 2.31 eV, or 103% of its mean size."}, "H2": "none", "NH3": {"reaction": "Mo2N(s) + NH3(g) → 2 MoN(s) + 3/2 H2(g)", "electronic energy, and free energy at 200, 300 and 400 °C with each gas at 1 bar, in eV": {"rev-vdW-DF2": [-0.3, -0.66, -0.67, -0.69], "r²SCAN+rVV10": [-0.24, -0.6, -0.61, -0.63], "optB88-vdW": [-0.39, -0.75, -0.76, -0.78], "RPBE": [0.36, 0.0, -0.01, -0.03]}, "agreement": "The functionals agree on the sign at 300 °C, where they differ by up to 0.75 eV, or 146% of its mean size."}}, "decomposition_in_the_gas": {"method": "Single points in Gaussian bases in our DFT code, on PBE0-D3(BJ) structures, for the single steps that a search with the learned potential OrbMol-v2 found likeliest. Saddles have transition-state theory's rates, and bonds that break without one a ceiling, from rejoining at every collision. The rates are for 10 Pa of the vapour in 100 Pa of N2, and are forward ones alone, so less is lost where the products rejoin. Surfaces, chains and routes of several steps aren't counted, and can be far faster. Against 5 measured rates of silanes' and aluminium alkyls' eliminations at high pressure, the rates were off by a mean factor of 18.1 in ωB97M-V, 19.8 in PBE0-D3(BJ) and 86.0 in r²SCAN-D4. As free-energy barriers, in ωB97M-V, 8 differences between them of over 0.2 eV (0.68 on average) were 29% off, and 100% had the right sign. So ωB97M-V missed our pass mark (tenfold, with differences under 50% off and 85% right in sign). No transition metal's rate was checked, nor the slowing at low pressure. These rates aren't in the simulation.", "Mo(PF3)6": {"fastest_at_400_°C": "Mo(PF3)6 → Mo(PF3)5 + PF3", "log10 of a ceiling on the calculated channels' forward rate per second at 200, 300 and 400 °C": {"ωB97M-V": [0.9, 4.5, 6.5], "PBE0-D3(BJ)": [0.1, 3.7, 6.2], "r²SCAN-D4": [0.7, 4.3, 6.5], "ωB97M(2)": [-0.1, 3.6, 6.1]}}, "H2": {"fastest_at_400_°C": "H2 → 2 H", "log10 of a ceiling on the calculated channels' forward rate per second at 200, 300 and 400 °C": {"ωB97M-V": [-39.8, -31.6, -25.8], "PBE0-D3(BJ)": [-38.0, -30.1, -24.5], "r²SCAN-D4": [-39.4, -31.3, -25.6], "ωB97M(2)": [-39.8, -31.6, -25.8], "CCSD(T)": [-40.2, -31.9, -26.1]}}, "NH3": {"fastest_at_400_°C": "NH3 → NH2 + H", "log10 of a ceiling on the calculated channels' forward rate per second at 200, 300 and 400 °C": {"ωB97M-V": [-38.2, -29.6, -23.6], "PBE0-D3(BJ)": [-36.8, -28.6, -22.7], "r²SCAN-D4": [-36.3, -28.1, -22.3], "ωB97M(2)": [-38.4, -29.8, -23.8], "CCSD(T)": [-37.9, -29.4, -23.5]}}}}, "simulated_growth": {"about": "Simulated every 25 °C. Growth is the metal's atoms a nm² in the last cycle, and counts from 0.15. It's unlimited, as in chemical vapour deposition, if it's over 30 or if a dose of the precursor by itself still deposits over a quarter as much after 200 to 1,900 s of it, on the shared steps, which lack any traps or routes that this cycle's add. That deposit may then still be changing, by tenfold or more. What one reactant deposits otherwise is named at about that share, and etching is a net loss of the metal. Such rates assume an endless supply of gas. Self-limited growth needn't be saturated, since the cycle may clear the residues that stop a reactant by itself. A window is where growth is self-limited, the metal's share of the deposit is within 9 at.% of the film's, the precursor doesn't go on depositing with its residues, and no foreign solid is named. One is named only if it's favoured at the end of every dose (in unlimited growth, of the precursor's), among the elements and the incomplete set of compounds, nearly all binary, that were calculated. The face also has to hold over one atom a nm² of each of its foreign elements, even if only in whole ligands, so a solid may be favoured within a window too. Of several, the one that gains most for each of its atoms is named, though another may be more stable. All four functionals put every checked deposition from a halide, a carbonyl or RuO4 too far uphill, by about half of its enthalpy's mean size, so a lack of growth, or etching, may be false even where they agree.", "doubt": "On a nitride the model has only some of the states through which a real cycle may run, and the metal has to lose its halogens and organic ligands before it joins the film. That can decide the outcome, so a lack of growth may be false. Near or below the simulated amounts of N*, DFT's layers rebuild the face or react, so their saturation is unsure, and a real face may go on reacting.", "rev-vdW-DF2": {"outcomes": {"50 to 625 °C": "no growth of Mo2N", "650 °C": "no growth of Mo2N; a dose converts or removes nearly all of the main solid within reach, so the amounts may depend on that assumed depth"}, "°C": [100, 150, 200, 250, 300, 350, 400], "Mo in a cycle": [0, 0, 0, 0, 0, 0, 0], "N in a cycle": [0, 0, 0, 0, 0, 0, 0], "Mo from the precursor alone": [0, 0, 0, 0, 0, 0, 0], "still_changing_in_the_last_cycle": "50 °C", "at_400_°C_where_the_cycles_give_no_growth": {"left_on_each_nm2": {"N*": 11, "P*": 1.0}, "most_limiting_step": "The face is still slowly filling with P, of which the doses remove less than they bring."}}, "r²SCAN+rVV10": {"outcomes": {"50 to 650 °C": "no growth of Mo2N"}, "°C": [100, 150, 200, 250, 300, 350, 400], "Mo in a cycle": [0, 0, 0, 0, 0, 0, 0], "N in a cycle": [0, 0, 0, 0, 0, 0, 0], "Mo from the precursor alone": [0, 0, 0, 0, 0, 0, 0], "still_changing_in_the_last_cycle": "75 °C", "at_400_°C_where_the_cycles_give_no_growth": {"left_on_each_nm2": {"N*": 11, "P*": 2.7}, "most_limiting_step": "The face is still slowly filling with P, of which the doses remove less than they bring."}}, "optB88-vdW": {"outcomes": {"50 to 625 °C": "no growth of Mo2N", "650 °C": "no growth of Mo2N; a dose converts or removes nearly all of the main solid within reach, so the amounts may depend on that assumed depth"}, "°C": [100, 150, 200, 250, 300, 350, 400], "Mo in a cycle": [0, 0, 0, 0, 0, 0, 0], "N in a cycle": [0, 0, 0, 0, 0, 0, 0], "Mo from the precursor alone": [0, 0, 0, 0, 0, 0, 0], "at_400_°C_where_the_cycles_give_no_growth": {"left_on_each_nm2": {"N*": 11, "P*": 2.3}, "most_limiting_step": "The face is still slowly filling with P, of which the doses remove less than they bring."}}, "RPBE": {"outcomes": {"50 to 650 °C": "no growth of Mo2N"}, "°C": [100, 150, 200, 250, 300, 350, 400], "Mo in a cycle": [0, 0, 0, 0, 0, 0, 0], "N in a cycle": [0, 0, 0, 0, 0.017, 0.0084, 0], "Mo from the precursor alone": [0, 0, 0, 0, 0, 0, 0], "still_changing_in_the_last_cycle": "350 °C", "at_400_°C_where_the_cycles_give_no_growth": {"left_on_each_nm2": {"N*": 5.8}, "most_limiting_step": "None was confirmed. Making NHN* → N2* + H* ten times faster both ways raises the growth a few cycles later from 4.8e-06 to 1.2e-05, the most of 13 tried that pile up no residue, but that gain fades. Over the last 20 of 200 more cycles the mean growth is 3.9e-06 with that haste, and 4.5e-06 without. No other step was followed so long."}}, "rev-vdW-DF2, if every adsorbate crowds every other": {"50 °C": "no growth of Mo2N", "75 °C": "no growth of Mo2N; a dose converts or removes nearly all of the main solid within reach, so the amounts may depend on that assumed depth", "100 to 625 °C": "no growth of Mo2N", "650 °C": "no growth of Mo2N; a dose converts or removes nearly all of the main solid within reach, so the amounts may depend on that assumed depth"}}, "one_simulated_cycle": {"about": "Cycle 100 of rev-vdW-DF2's simulation at 400 °C, on each nm². Only the largest amounts are given.", "doses": [{"dose": "Mo(PF3)6", "gases_given_off_less_taken_up": {"N2(g)": 0.014}, "left_after_its_purge": {"N*": 11, "P*": 1.0}, "change_in_solids": {}}, {"dose": "H2", "gases_given_off_less_taken_up": {"H2(g)": -0.091, "NH3(g)": 0.06, "N2(g)": 0.03}, "left_after_its_purge": {"N*": 11, "P*": 1.0}, "change_in_solids": {}}, {"dose": "NH3", "gases_given_off_less_taken_up": {"H2(g)": 0.5, "NH3(g)": -0.33, "N2(g)": 0.09}, "left_after_its_purge": {"N*": 11, "P*": 1.0}, "change_in_solids": {}}]}, "simulated_window_up_to_400_°C": {"rev-vdW-DF2": "none", "r²SCAN+rVV10": "none", "optB88-vdW": "none", "RPBE": "none", "agreement": "No functional has one.", "rev-vdW-DF2, if every adsorbate crowds every other": "none"}}